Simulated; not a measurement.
{"formula": "Bi2Sn2Te2S3", "space_group": "P-3m1", "property": "Mössbauer parameters", "of": {"nucleus": "119Sn"}, "method": {"name": "r²SCAN+rVV10", "program": "dft", "known_error": "In our tests its isomer shifts missed 27 measured ones by 0.12 mm/s on average, and its splittings were typically a quarter off, and too large for tin(II)."}, "notes": ["The parameters are for atoms at rest. Velocities are for the γ ray of 23.87 keV. The splitting has the sign of eQVzz, for the excited level's tabulated quadrupole moment Q of −132 mb (Stone, IAEA, INDC(NDS)-0833, 2021).", "The isomer shift is against CaSnO₃ or SnO₂, from the density at the nucleus by a straight line that is fitted to the measured shifts of 27 sites. How well it ranks similar crystals hasn't been tested.", "Spin–orbit coupling is left out, which can move the gradients at and beside Bi, Sn and Te. In our tests it moved some heavy elements' by next to nothing, and Bi's in Bi₂Se₃ by over half.", "The remaining notes are on the crystal's structure and ground state.", "The ground state's two gaps alone don't show whether spin–orbit coupling has inverted the bands.", "Without spin–orbit coupling, the gap in r²SCAN+rVV10 of a compound of Pb, Bi or Po can be far wider than the real one, as it is in PbTe and Bi₂Te₃.", "With spin–orbit coupling a gap in r²SCAN+rVV10 is usually too narrow, unless the bands are inverted, so it needn't be nearer the real one than the gap without."], "caution": "The crystal's structure or ground state is in some doubt; see the notes after the results.", "values": {"sites": {"Sn": {"isomer_shift_mm_per_s": 3.84, "quadrupole_splitting_mm_per_s": -0.04, "Vzz_1e21_V_per_m2": 0.46, "asymmetry": 0, "Vzz_axis": "along c"}}}, "structure": {"cell": {"a": 4.193, "c": 16.81}, "sites": [["Bi", "2c", 0, 0, 0.2983], ["Sn", "2d", "1/3", "2/3", 0.0969], ["Te", "2d", "1/3", "2/3", 0.4055], ["S", "1a", 0, 0, 0], ["S", "2d", "1/3", "2/3", 0.8081]], "relaxed_in": "r²SCAN+rVV10", "starting_structure": "a calculated one, made by putting other elements into a structure from the Materials Project or the Crystallography Open Database and relaxing it with the learned potential PET-OMat"}, "ground_state": {"method": "r²SCAN+rVV10", "program": "dft", "energy_above_hull_meV_per_atom": 45, "magnetic_order": "none"}, "notes_on_the_results": {"notes": ["By Löwdin's projections, Sn's valence shell holds 1.89 s and 1.63 p electrons, of which the p orbital along the axis of Vzz holds 0.54 electrons, and the two across it 0.55 each on average. These counts move charge from anions to cations, so they compare only between sites with like neighbours, and to about 0.03 electron. In our tests an imbalance of under 0.2 electron followed the gradient poorly. In a few test crystals an s electron was worth about +3.6 mm/s of shift, and a p electron −0.4.", "The remaining notes are on the crystal's structure and ground state.", "The crystal's relaxation moved far from the starting structure."]}, "run_times": {"this_property": ["r²SCAN+rVV10 single point with electric field gradients (9 atoms, 225 k-points): 16 s on 4 vCPUs (AMD EPYC).", "r²SCAN+rVV10 single point (9 atoms, 225 k-points): 24 s on 4 vCPUs (AMD EPYC).", "Together these used 2.7 vCPU-minutes."]}}